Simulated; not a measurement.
{"material": "amorphous Ta₀.₇Sm₀.₃O₂.₂ on 4H-SiC", "family": "amorphous insulators on GaN and silicon carbide", "design": {"channel": "4H-SiC", "host": "Ta", "guest": "Sm", "share": 0.3, "nitrogen": 0}, "what": "one cell of amorphous Ta₀.₇Sm₀.₃O₂.₂", "formula": "Sm9Ta21O66", "method": "Quenched from the melt with the learned potential PET-MAD, which also gave the vibrations, and relaxed with its cell in r²SCAN (our DFT code). The gap with vibrations is from one snapshot, so its difference from the gap at rest is noisy. A gap is at Γ. It passes over one filled level for every 20 anions, and up to as many empty ones that are spread over fewer than ten atoms. The optical permittivity is from r²SCAN in VASP.", "check_against_measurements": {"summary": "Barriers for holes were compared with 18 photoemission values from three groups, mostly of simple oxides on GaN. A change of insulator within one group's values was 0.63 eV off, against 1.03 eV for predicting no change, but among the metal oxides alone it was hardly better than predicting no change. Barriers for electrons failed the same check (1.6 eV off, no better than no change), and oxynitrides, the interface's own dipole and the other properties are unchecked.", "properties": {"barrier for holes": {"bar": "missed, with an error in a change of 0.63 eV, where 0.5 was allowed and predicting no change gives 1.03", "least_change_taken_as_resolved": "0.65 eV"}}, "failed": {"barrier for electrons": "an error in a change of 1.63 eV, against a bar of 0.50 and 1.60 for predicting no change"}}, "known_limit": "Against 12 measured cases on GaN and SiC, ten of this method's conduction edges were within about 0.8 eV, as often high as low. MgO's was about 3 eV too low, and that of an oxide of Al and Ti 1.5 eV too high. So a change in the barrier for electrons between insulators was no better than predicting none. Where our DFT code holds a lanthanide's 4f shell in the core, it uses pslibrary's PAW files with an added f projector. That projector was set by agreement with VASP, so a repeat in VASP isn't wholly independent.", "caveats": ["The learned potential treated Sm as Y. DFT has Sm with its 4f shell in the core, so the edges leave out any 4f levels.", "By our own rule, a cell is partly crystallised if its cations' strongest Bragg peak is over half a perfect crystal's. Glassy ones have 0.15 to 0.4 of it, and some lie between.", "The hybrid's gaps of these glasses can miss those of real films by about 2 eV either way. Silica's is 9.9 eV against a measured 8.9 (Afanas'ev and Stesmans, 2000), and MgO's barriers on GaN are 2.3 eV for holes and 0.1 for electrons, against a measured 1.2 and 2.8 (Supardan and colleagues, 2019)."], "quench_ps": 13.8, "partly_crystallised": false, "density_g_cm3": 7.156, "optical_permittivity_zz": 3.92, "gap_ev": {"r2scan": 4.132, "hse06": 5.194, "dielectric_dependent_pbe0": 6.01, "dielectric_dependent_pbe0_with_vibrations": 5.776}, "cations": {"Sm": {"anions_around": 6.889, "median_bond_angstrom": 2.367}, "Ta": {"anions_around": 5.762, "median_bond_angstrom": 1.971}}, "largest_force_left_ev_angstrom": 0.027, "structure_from_learned_potential": {"lattice_angstrom": [[11.221, 0.0, 0.0], [0.0, 11.221, 0.0], [0.0, 0.0, 11.221]], "sites_fractional": [["O", 0.1759, 0.1365, 0.7916], ["Ta", 0.3038, 0.3273, 0.1664], ["O", 0.7617, 0.4241, 0.0376], ["O", 0.0319, 0.8234, 0.4081], ["Ta", 0.4013, 0.1031, 0.3442], ["Ta", 0.0873, 0.6043, 0.1563], ["O", 0.0995, 0.9065, 0.729], ["O", 0.692, 0.9486, 0.0683], ["O", 0.1356, 0.2992, 0.2512], ["O", 0.125, 0.0096, 0.2725], ["Ta", 0.0315, 0.1573, 0.2198], ["O", 0.5333, 0.5041, 0.3281], ["Ta", 0.5252, 0.1345, 0.8394], ["O", 0.8597, 0.0649, 0.7444], ["O", 0.6256, 0.3649, 0.5477], ["Sm", 0.931, 0.3491, 0.455], ["Ta", 0.5813, 0.8295, 0.7714], ["O", 0.1901, 0.6851, 0.6609], ["Ta", 0.3202, 0.4074, 0.8729], ["O", 0.9769, 0.1613, 0.3817], ["O", 0.9039, 0.0316, 0.2033], ["Sm", 0.2465, 0.2401, 0.6357], ["O", 0.509, 0.9872, 0.7648], ["O", 0.5171, 0.8172, 0.9423], ["O", 0.3906, 0.7354, 0.7758], ["O", 0.2449, 0.336, 0.0076], ["O", 0.2963, 0.5767, 0.9209], ["O", 0.5305, 0.5646, 0.5385], ["O", 0.1023, 0.6859, 0.0213], ["O", 0.681, 0.1619, 0.9059], ["Sm", 0.6203, 0.4936, 0.7051], ["O", 0.5555, 0.7931, 0.6161], ["O", 0.7481, 0.8564, 0.7885], ["O", 0.2344, 0.9131, 0.9344], ["O", 0.6609, 0.6514, 0.2354], ["O", 0.2032, 0.7369, 0.2445], ["O", 0.6081, 0.6568, 0.8224], ["O", 0.753, 0.3817, 0.7839], ["O", 0.3464, 0.3591, 0.3438], ["Ta", 0.1291, 0.0338, 0.9106], ["Sm", 0.8349, 0.0743, 0.0271], ["Sm", 0.8779, 0.974, 0.3918], ["O", 0.9685, 0.9599, 0.9168], ["O", 0.8012, 0.5355, 0.4075], ["O", 0.5225, 0.2217, 0.4116], ["Ta", 0.9091, 0.3816, 0.9912], ["O", 0.983, 0.6557, 0.549], ["Ta", 0.6868, 0.2035, 0.4836], ["Ta", 0.5299, 0.9487, 0.0952], ["O", 0.9525, 0.6823, 0.2264], ["O", 0.2293, 0.8443, 0.5072], ["O", 0.4057, 0.2527, 0.8148], ["O", 0.7748, 0.6016, 0.6664], ["O", 0.715, 0.0428, 0.4603], ["O", 0.8261, 0.2385, 0.5894], ["Ta", 0.7804, 0.2225, 0.758], ["Sm", 0.395, 0.6635, 0.2362], ["O", 0.7633, 0.2787, 0.3634], ["O", 0.2895, 0.5738, 0.4401], ["O", 0.3231, 0.1635, 0.2102], ["Sm", 0.6168, 0.4731, 0.1523], ["O", 0.3802, 0.3773, 0.5873], ["O", 0.0155, 0.4662, 0.0973], ["O", 0.0421, 0.5173, 0.3542], ["O", 0.4934, 0.7391, 0.3911], ["O", 0.2402, 0.5071, 0.2015], ["Sm", 0.1858, 0.7419, 0.8515], ["O", 0.9247, 0.8962, 0.5883], ["O", 0.2136, 0.4017, 0.757], ["O", 0.9021, 0.2374, 0.8942], ["O", 0.1058, 0.1123, 0.0559], ["O", 0.9459, 0.4965, 0.8694], ["O", 0.4592, 0.3569, 0.1255], ["Ta", 0.084, 0.7971, 0.5933], ["O", 0.4795, 0.4783, 0.8455], ["Ta", 0.1914, 0.8763, 0.3374], ["O", 0.5302, 0.0395, 0.2393], ["Ta", 0.9238, 0.5652, 0.7126], ["O", 0.9208, 0.2482, 0.1214], ["O", 0.3163, 0.131, 0.4853], ["O", 0.6246, 0.1794, 0.6908], ["O", 0.4362, 0.8251, 0.1522], ["Ta", 0.9061, 0.9076, 0.756], ["Ta", 0.4829, 0.4009, 0.4647], ["Ta", 0.9128, 0.6571, 0.3913], ["Ta", 0.6346, 0.6539, 0.3947], ["O", 0.4888, 0.595, 0.0725], ["Sm", 0.3789, 0.7073, 0.572], ["O", 0.4704, 0.07, 0.987], ["O", 0.14, 0.3433, 0.4989], ["O", 0.9639, 0.4356, 0.6238], ["O", 0.3462, 0.9417, 0.3416], ["Ta", 0.4631, 0.6484, 0.9138], ["O", 0.9818, 0.7288, 0.7624], ["Ta", 0.1978, 0.4477, 0.3855], ["O", 0.7804, 0.7651, 0.4096]]}, "structure_after_r2scan": {"lattice_angstrom": [[11.449, -0.099, 0.034], [-0.099, 10.859, 0.109], [0.034, 0.109, 11.591]], "sites_fractional": [["O", 0.165, 0.1333, 0.8008], ["Ta", 0.3042, 0.3243, 0.16], ["O", 0.7776, 0.4394, 0.0346], ["O", 0.0305, 0.8232, 0.4075], ["Ta", 0.3865, 0.1218, 0.3541], ["Ta", 0.0977, 0.609, 0.1663], ["O", 0.0922, 0.8969, 0.7173], ["O", 0.6874, 0.9681, 0.0908], ["O", 0.1431, 0.2972, 0.2563], ["O", 0.1301, 0.0134, 0.2715], ["Ta", 0.0288, 0.1516, 0.2216], ["O", 0.534, 0.5049, 0.3266], ["Ta", 0.5332, 0.1475, 0.8459], ["O", 0.869, 0.078, 0.7411], ["O", 0.6277, 0.3771, 0.518], ["Sm", 0.9281, 0.3481, 0.4587], ["Ta", 0.5904, 0.8319, 0.7651], ["O", 0.1701, 0.6665, 0.6455], ["Ta", 0.3192, 0.3953, 0.8807], ["O", 0.979, 0.1612, 0.3787], ["O", 0.906, 0.0266, 0.2089], ["Sm", 0.2457, 0.2357, 0.6466], ["O", 0.5299, 0.0062, 0.7661], ["O", 0.5055, 0.8161, 0.9094], ["O", 0.3591, 0.6997, 0.7721], ["O", 0.2424, 0.3145, 0.0105], ["O", 0.2988, 0.561, 0.9411], ["O", 0.5306, 0.5721, 0.5319], ["O", 0.1145, 0.6936, 0.0353], ["O", 0.6989, 0.1577, 0.901], ["Sm", 0.6105, 0.4696, 0.6955], ["O", 0.5327, 0.8118, 0.6219], ["O", 0.7539, 0.8587, 0.7801], ["O", 0.2252, 0.8942, 0.923], ["O", 0.6493, 0.6652, 0.2364], ["O", 0.2119, 0.7365, 0.254], ["O", 0.5959, 0.6526, 0.799], ["O", 0.7881, 0.4092, 0.7786], ["O", 0.3497, 0.3269, 0.3469], ["Ta", 0.125, 0.0212, 0.915], ["Sm", 0.8495, 0.0714, 0.0255], ["Sm", 0.8612, 0.976, 0.3991], ["O", 0.9683, 0.9482, 0.9053], ["O", 0.8155, 0.5192, 0.3837], ["O", 0.5114, 0.2171, 0.4364], ["Ta", 0.9231, 0.3946, 0.9934], ["O", 0.9663, 0.6488, 0.5412], ["Ta", 0.6791, 0.2033, 0.4826], ["Ta", 0.5344, 0.9934, 0.1242], ["O", 0.9619, 0.6856, 0.2269], ["O", 0.2219, 0.8416, 0.5062], ["O", 0.3942, 0.2398, 0.8195], ["O", 0.7648, 0.592, 0.6425], ["O", 0.7012, 0.0346, 0.489], ["O", 0.8047, 0.2452, 0.5932], ["Ta", 0.7909, 0.2336, 0.7681], ["Sm", 0.4084, 0.6746, 0.2236], ["O", 0.7637, 0.2495, 0.3591], ["O", 0.3162, 0.5363, 0.4373], ["O", 0.323, 0.156, 0.2024], ["Sm", 0.6242, 0.4832, 0.1457], ["O", 0.3996, 0.373, 0.6031], ["O", 0.0276, 0.4686, 0.1023], ["O", 0.0597, 0.5238, 0.3575], ["O", 0.4958, 0.7508, 0.3878], ["O", 0.2496, 0.5028, 0.2038], ["Sm", 0.1681, 0.7098, 0.8445], ["O", 0.9221, 0.9026, 0.5819], ["O", 0.2188, 0.4059, 0.7648], ["O", 0.909, 0.2485, 0.8958], ["O", 0.0913, 0.0941, 0.0568], ["O", 0.9686, 0.5088, 0.8734], ["O", 0.4555, 0.3668, 0.1249], ["Ta", 0.0737, 0.7874, 0.5848], ["O", 0.4777, 0.4648, 0.8532], ["Ta", 0.1923, 0.8784, 0.3425], ["O", 0.5329, 0.0698, 0.2674], ["Ta", 0.902, 0.5484, 0.7112], ["O", 0.9305, 0.2502, 0.1193], ["O", 0.2994, 0.1238, 0.4888], ["O", 0.6205, 0.2468, 0.7259], ["O", 0.4464, 0.8531, 0.1399], ["Ta", 0.9105, 0.9097, 0.7442], ["Ta", 0.4703, 0.4035, 0.4621], ["Ta", 0.912, 0.656, 0.3847], ["Ta", 0.6256, 0.6566, 0.3944], ["O", 0.499, 0.6094, 0.0584], ["Sm", 0.3684, 0.6998, 0.5736], ["O", 0.4889, 0.1018, 0.0007], ["O", 0.1409, 0.3334, 0.4977], ["O", 0.9713, 0.4268, 0.631], ["O", 0.344, 0.948, 0.3417], ["Ta", 0.4569, 0.6434, 0.9006], ["O", 0.9618, 0.7212, 0.7482], ["Ta", 0.198, 0.4289, 0.3777], ["O", 0.7777, 0.7596, 0.4068]]}, "run_times": ["r²SCAN and HSE06 on the channel's crystal in our DFT code (8 atoms): 8 s on 16 vCPUs (Intel Xeon).", "melt, quench and vibrations of the glass with PET-MAD, 6 runs (96 atoms): 1,750 to 2,171 s each on 4 vCPUs (AMD EPYC).", "r²SCAN relaxation of the glass in our DFT code, 6 runs (96 atoms): 201 to 700 s each on 16 vCPUs (AMD EPYC, Intel Xeon).", "levels of the glass in our DFT code, once with HSE06 and twice with dielectric-dependent PBE0, 6 runs (96 atoms): 224 to 387 s each on 16 vCPUs (AMD EPYC).", "melt and quench of the insulator on the channel with PET-MAD, 10 runs (276 atoms): 1,182 to 1,831 s each on 16 vCPUs (AMD EPYC).", "r²SCAN relaxation of the stack in our DFT code, 10 runs (372 atoms): 240 to 470 s each on 16 vCPUs (AMD EPYC, Intel Xeon)."]}